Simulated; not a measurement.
{"conductor": "Ta (bcc)", "space_group": "Im-3m (229)", "shape": "a free-standing (110) film", "atoms_in_the_bare_cut's_repeat": "Ta13", "nominal_thickness_nm_at_r²SCAN's_lattice": 3.04, "series": ["The (110) films of Ta (bcc)", "Conductors' bare films of about 3 nm in thickness"], "about": "The ballistic conductance counts the channels that are open along the current, with the atoms at rest. It's the most that this perfect periodic structure could pass, with ideal contacts, and isn't a resistivity: a real line conducts far less once it's longer than a mean free path, and roughness can scatter its surface's states most.", "method": "Plane-wave PAW DFT in VASP, in r²SCAN, PBEsol, RPBE and PBEsol+SOC, at 450 eV, with the datasets Ta_pv, about 15 Å of vacuum and no dipole correction. The structure is r²SCAN's, and in PBEsol and RPBE it's scaled evenly to that method's own bulk volume, without being relaxed again. PBEsol+SOC adds spin–orbit coupling to PBEsol's converged potential, without further self-consistency. The self-consistent run, which gives the work function, has a Gaussian smearing of 0.06 eV, and k-points that span 60 Å or more. In its fixed potential we took the bands and their slopes at 280 k-points in r²SCAN. Our own script then continued each level linearly across its cell of that mesh, found the chemical potential at 300 K, and averaged the number of open channels over the electrons' energies. The bulk's values are calculated likewise, along the same direction. The nominal thickness is that of a layer that holds the conductor's atoms at the bulk's mean volume for an atom. The excess energy is at 0 K, over as much of the bulk crystal as its atoms make. 1 fΩ m² is 10⁻¹⁵ Ω m², and one quantum is 77.5 µS.", "structure_found_by": "It's a flat cut through the crystal. It keeps r²SCAN's bulk lattice along its plane, in the shortest repeat. PBEsol relaxed all its atoms, both as cut and from a shaken start with no symmetry. The shaken one ended no lower, to within 6 meV, so r²SCAN then relaxed the other. Longer repeats and other packings weren't searched, so it needn't be the lowest form, and a real film might reconstruct or break up. r²SCAN's relaxation has 0.1 eV of smearing, and k-points that span 40 Å or more. With those it also tried a start with parallel moments and one with mixed signs. No moment of 0.1 μB stayed that lowers the cell by 3 meV, so the final runs start with no spin.", "tests": "Our sums gave free electrons' exact conductance within 1% in one, two and three dimensions, but they can miscount at a node or a small gap, usually upwards, unless the mesh there is very fine. Several metals' bulk conductances are within about 1% of those that a second code, our DFT code, gave by another method, and CoSi's and CuAl2's within 3%. A finer mesh moved most tested bulks' by at most about 1%. In seven films, of Cu, Ru, Mo, NiAl, MoP, CoSi and NbAs, a cutoff of 600 eV, 5 Å more vacuum, denser k-points or a finer mesh for the bands moved r²SCAN's conductance by at most 1.1%, its excess energy by 0.4% and its work function by 0.03 eV (0.7%). ", "lab_check": "The conductance hasn't been checked against measurements. The work functions missed our check, on 24 clean faces of ten elements, in films of 1.5 nm or more, against Derry, Kern and Worth's recommended values (as arXiv:1902.07811 quotes them). On average r²SCAN's were 0.28 eV (5.9%) off, PBEsol's 0.20 eV (4.2%) and RPBE's 0.41 eV (8.7%), mostly too low, where our mark was 5%. Their changes between faces were 38 to 43% off, against a mark of 35%, though about 89% had the right sign.", "doubts": ["Some of these results are doubtful; see the notes after them."], "results": {"r²SCAN": {"ballistic_conductance_along": {"[1-1-1]": {"in_quanta_of_2e2_over_h_per_nm_of_width": 53.5, "per_area_of_the_cross_section_per_fOhm_m2": 1.36, "the_bulk's_per_fOhm_m2": 1.71, "over_the_bulk's": 0.799, "quanta_with_the_chemical_potential_shifted_by_eV": {"-0.2": 60.1, "-0.1": 57.7, "+0.1": 51.4, "+0.2": 49.2}, "conductivity_over_the_bulk's_if_all_states_had_one_lifetime": 0.667}, "[001]": {"in_quanta_of_2e2_over_h_per_nm_of_width": 63.7, "per_area_of_the_cross_section_per_fOhm_m2": 1.62, "the_bulk's_per_fOhm_m2": 1.76, "over_the_bulk's": 0.921, "quanta_with_the_chemical_potential_shifted_by_eV": {"-0.2": 70.4, "-0.1": 67.4, "+0.1": 61.8, "+0.2": 57.7}, "conductivity_over_the_bulk's_if_all_states_had_one_lifetime": 0.857}}, "density_of_states_at_the_chemical_potential_per_eV_and_atom_of_the_conductor": 1.18, "the_bulk's_density_of_states": 1.22, "work_function_eV": 4.84, "excess_energy_eV_per_atom": 0.189, "excess_energy_per_nominal_surface_J_m2": 2.54}, "PBEsol": {"lengths_scaled_by": 0.992, "ballistic_conductance_along": {"[1-1-1]": {"in_quanta_of_2e2_over_h_per_nm_of_width": 55.5, "per_area_of_the_cross_section_per_fOhm_m2": 1.43, "the_bulk's_per_fOhm_m2": 1.8, "over_the_bulk's": 0.791, "quanta_with_the_chemical_potential_shifted_by_eV": {"-0.2": 62.6, "-0.1": 59.8, "+0.1": 53.4, "+0.2": 51.0}, "conductivity_over_the_bulk's_if_all_states_had_one_lifetime": 0.656}, "[001]": {"in_quanta_of_2e2_over_h_per_nm_of_width": 66.2, "per_area_of_the_cross_section_per_fOhm_m2": 1.7, "the_bulk's_per_fOhm_m2": 1.85, "over_the_bulk's": 0.919, "quanta_with_the_chemical_potential_shifted_by_eV": {"-0.2": 73.5, "-0.1": 70.8, "+0.1": 63.3, "+0.2": 60.3}, "conductivity_over_the_bulk's_if_all_states_had_one_lifetime": 0.849}}, "density_of_states_at_the_chemical_potential_per_eV_and_atom_of_the_conductor": 1.22, "the_bulk's_density_of_states": 1.26, "work_function_eV": 4.83, "excess_energy_eV_per_atom": 0.189, "excess_energy_per_nominal_surface_J_m2": 2.59}, "RPBE": {"lengths_scaled_by": 1.0092, "ballistic_conductance_along": {"[1-1-1]": {"in_quanta_of_2e2_over_h_per_nm_of_width": 53.3, "per_area_of_the_cross_section_per_fOhm_m2": 1.34, "the_bulk's_per_fOhm_m2": 1.69, "over_the_bulk's": 0.796, "quanta_with_the_chemical_potential_shifted_by_eV": {"-0.2": 60.2, "-0.1": 57.8, "+0.1": 51.2, "+0.2": 48.8}, "conductivity_over_the_bulk's_if_all_states_had_one_lifetime": 0.66}, "[001]": {"in_quanta_of_2e2_over_h_per_nm_of_width": 63.5, "per_area_of_the_cross_section_per_fOhm_m2": 1.6, "the_bulk's_per_fOhm_m2": 1.74, "over_the_bulk's": 0.921, "quanta_with_the_chemical_potential_shifted_by_eV": {"-0.2": 70.6, "-0.1": 67.7, "+0.1": 61.2, "+0.2": 57.2}, "conductivity_over_the_bulk's_if_all_states_had_one_lifetime": 0.85}}, "density_of_states_at_the_chemical_potential_per_eV_and_atom_of_the_conductor": 1.29, "the_bulk's_density_of_states": 1.33, "work_function_eV": 4.61, "excess_energy_eV_per_atom": 0.168, "excess_energy_per_nominal_surface_J_m2": 2.22}, "PBEsol+SOC": {"lengths_scaled_by": 0.992, "ballistic_conductance_along": {"[1-1-1]": {"in_quanta_of_2e2_over_h_per_nm_of_width": 54.6, "per_area_of_the_cross_section_per_fOhm_m2": 1.4, "the_bulk's_per_fOhm_m2": 1.81, "over_the_bulk's": 0.773, "quanta_with_the_chemical_potential_shifted_by_eV": {"-0.2": 60.7, "-0.1": 59.0, "+0.1": 51.9, "+0.2": 49.1}, "conductivity_over_the_bulk's_if_all_states_had_one_lifetime": 0.627}, "[001]": {"in_quanta_of_2e2_over_h_per_nm_of_width": 66.2, "per_area_of_the_cross_section_per_fOhm_m2": 1.7, "the_bulk's_per_fOhm_m2": 1.86, "over_the_bulk's": 0.912, "quanta_with_the_chemical_potential_shifted_by_eV": {"-0.2": 73.7, "-0.1": 70.9, "+0.1": 62.6, "+0.2": 59.3}, "conductivity_over_the_bulk's_if_all_states_had_one_lifetime": 0.833}}, "density_of_states_at_the_chemical_potential_per_eV_and_atom_of_the_conductor": 1.27, "the_bulk's_density_of_states": 1.3}}, "agreement_on_the_conductance_per_area": {"[1-1-1]": {"range_across_methods_as_percent_of_their_mean": 6, "it_is": "below the bulk's in every method"}, "[001]": {"range_across_methods_as_percent_of_their_mean": 6, "it_is": "below the bulk's in every method"}}, "inside_the_film": {"about": "In r²SCAN. The shares of the conductance along [1-1-1] weigh each state by its projections on the atoms' spheres, which favour d orbitals.", "layers": 13, "spacings_of_the_top_layers_in_the_bulk_and_here_A": [[2.34, 2.231], [2.34, 2.34], [2.34, 2.335]], "percent_of_the_conductance_by_layer_from_the_top": [["Ta", 7.8], ["Ta", 6.1], ["Ta", 7.7], ["Ta", 8.0], ["Ta", 8.1], ["Ta", 8.2], ["Ta", 8.1], ["Ta", 8.2], ["Ta", 8.1], ["Ta", 8.0], ["Ta", 7.7], ["Ta", 6.1], ["Ta", 7.8]]}, "structure_in_r²SCAN": {"repeat_A": [[2.8655, 0.0, 0.0], [-0.9551, 2.7016, 0.0]], "currents'_directions": {"[1-1-1]": [1.0, 0.0, 0.0], "[001]": [0.577, 0.816, 0.0]}, "atoms_A": [["Ta", 0.0, 0.0, 7.627], ["Ta", 0.955, 1.351, 9.858], ["Ta", 0.0, 0.0, 12.198], ["Ta", 0.955, 1.351, 14.533], ["Ta", 0.0, 0.0, 16.872], ["Ta", 0.955, 1.351, 19.212], ["Ta", 0.0, 0.0, 21.55], ["Ta", 0.955, 1.351, 23.888], ["Ta", 0.0, 0.0, 26.228], ["Ta", 0.955, 1.351, 28.567], ["Ta", 0.0, 0.0, 30.902], ["Ta", 0.955, 1.351, 33.242], ["Ta", 0.0, 0.0, 35.473]]}, "notes_on_the_results": {"doubts": ["A start with moments didn't settle or gave no result, so a lower magnetic state may be missed."]}, "run_times": ["r²SCAN relaxation of a bulk crystal, in VASP, 2 runs (1 atoms): 11 to 31 s each on 16 vCPUs (AMD EPYC, Intel Xeon).", "r²SCAN bands of a bulk crystal, in VASP (1 atoms): 319 s on 16 vCPUs (Intel Xeon).", "PBEsol relaxation of a bulk crystal, in VASP, 2 runs (1 atoms): 5 to 12 s each on 16 vCPUs (AMD EPYC, Intel Xeon).", "PBEsol bands of a bulk crystal, in VASP (1 atoms): 77 s on 16 vCPUs (AMD EPYC).", "RPBE relaxation of a bulk crystal, in VASP, 2 runs (1 atoms): 8 to 14 s each on 16 vCPUs (AMD EPYC).", "RPBE bands of a bulk crystal, in VASP (1 atoms): 88 s on 16 vCPUs (AMD EPYC).", "PBEsol bands with spin–orbit coupling of a bulk crystal, in VASP (1 atoms): 309 s on 16 vCPUs (Intel Xeon).", "PBEsol relaxation of a film, in VASP, 2 runs (13 atoms): 958 to 1,770 s each on 16 vCPUs (AMD EPYC, Intel Xeon).", "r²SCAN relaxation of a film, in VASP (13 atoms): 4,922 s on 16 vCPUs (AMD EPYC).", "r²SCAN single point of a film, in VASP, 3 runs (13 atoms): 5,056 to 10,559 s each on 16 vCPUs (AMD EPYC).", "r²SCAN bands of a film, in VASP (13 atoms): 4,028 s on 16 vCPUs (Intel Xeon).", "r²SCAN single point of a bulk crystal, in VASP (1 atoms): 79 s on 16 vCPUs (AMD EPYC).", "PBEsol bands of a film, in VASP (13 atoms): 1,345 s on 16 vCPUs (Intel Xeon).", "PBEsol single point of a bulk crystal, in VASP (1 atoms): 53 s on 16 vCPUs (AMD EPYC).", "RPBE bands of a film, in VASP (13 atoms): 1,519 s on 16 vCPUs (AMD EPYC).", "RPBE single point of a bulk crystal, in VASP (1 atoms): 39 s on 16 vCPUs (AMD EPYC).", "PBEsol bands with spin–orbit coupling of a film, in VASP (13 atoms): 5,355 s on 16 vCPUs (AMD EPYC)."]}